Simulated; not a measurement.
{"formula": "MnAmI6", "space_group": "C2/m", "property": "electric field gradients and quadrupole couplings", "method": {"name": "r²SCAN+U+rVV10 (U = 1.7 eV on Mn)", "program": "dft", "known_error": "In our tests on 74 crystals, none a known magnet or with a U, 83 quadrupole couplings lay typically 10% from the measured ones, but small ones can be far off, and in four salts with nearly degenerate d orbitals Fe's Mössbauer splittings were mostly 1.6 to 3 times too large."}, "notes": ["The gradients are for atoms at rest. Vzz is the tensor's principal value of largest size. A coupling is the size of eQVzz/h, for the isotope's tabulated quadrupole moment Q (Stone, IAEA, INDC(NDS)-0833, 2021). A site's number counts its element's sites in the structure's order.", "Spin–orbit coupling is left out, which can move the gradients at and beside Am and I. In our tests it moved some heavy elements' by next to nothing, and Bi's in Bi₂Se₃ by over half.", "The gradients are those of the magnetic state, whose order, uneven filling of the orbitals or slight distortion can give a site a gradient or an asymmetry that the structure's symmetry forbids. Where it makes a site's atoms differ, the largest is given. An NQR line leaves out the hyperfine field of that order, which would split it.", "The remaining notes are on the crystal's structure and ground state.", "Nearly all the compounds of Am from which the hull is built are copies of like elements' compounds, so a missing competing phase is likelier than usual.", "A partly filled 5f shell has several states in r²SCAN, and a calculation can end in one that is up to 0.1 eV per atom above the lowest, with another gap and another ranking of the magnetic orders. An order of the 5f electrons can distort a crystal far more here than it really does: in our tests it strained a cubic one by 3.5%. In our tests against measurement, r²SCAN bound trivalent americium too weakly, by about 0.8 eV for each Am atom, and tetravalent by 0.4. So it can make americium divalent where it really isn't.", "The ground state's moments on americium are the spins alone, without the orbital moments that spin–orbit coupling brings. In trivalent americium, the usual kind, the orbital moment cancels the spin, so americium may really have no moment.", "r²SCAN puts the filled 5f levels of americium too high and the empty ones too low, which can close a gap.", "r²SCAN+U+rVV10 can choose the wrong magnetic order, or give one to a crystal that really has none."], "caution": "Some of these results are doubtful; see the notes after them.", "values": {"sites": {"Mn": {"Vzz_1e21_V_per_m2": -0.52, "asymmetry": 0.01, "isotope": "55Mn", "quadrupole_coupling_size_MHz": 4.13, "highest_NQR_line_MHz": 1.24}, "Am": {"Vzz_1e21_V_per_m2": null}, "I1": {"Vzz_1e21_V_per_m2": 28.9, "asymmetry": 0.46, "Vzz_axis": "at 27° to its shortest bond (to Mn)", "isotope": "127I", "quadrupole_coupling_size_MHz": 480, "highest_NQR_line_MHz": 139}, "I2": {"Vzz_1e21_V_per_m2": 28.9, "asymmetry": 0.56, "Vzz_axis": "at 32° to its shortest bond (to Mn)", "isotope": "127I", "quadrupole_coupling_size_MHz": 481, "highest_NQR_line_MHz": 137}}}, "structure": {"cell": {"a": 7.086, "b": 12.281, "c": 7.342, "beta": 89.65}, "sites": [["Mn", "2a", 0, 0, 0], ["Am", "2c", 0, 0, 0.5], ["I", "4i", 0.3279, 0, 0.7648], ["I", "8j", 0.1639, 0.1642, 0.2342]], "relaxed_in": "r²SCAN+U+rVV10 (U = 1.7 eV on Mn)", "starting_structure": "a guess, made by putting other elements into another crystal's structure, with its cell estimated from like compounds, by learned potentials and a fit to DFT's volumes"}, "ground_state": {"method": "r²SCAN+U+rVV10", "program": "dft", "energy_above_hull_meV_per_atom": 93, "magnetic_order": "antiferromagnetic", "kind_of_order_is_decided_in_this_method": false}, "notes_on_the_results": {"notes": ["In 10²¹ V/m², Vzz comes out as −8.02 (asymmetry 0.20) at Am. That isn't given as a value, since the f shell may be partly filled, and this calculation can't be relied on for which of its orbitals are filled.", "By Löwdin's projections, I1's p orbital along the axis of Vzz holds 1.64 electrons, and the two across it 1.80 each on average; I2's p orbital along the axis of Vzz holds 1.63 electrons, and the two across it 1.80 each on average. These counts move charge from anions to cations, so they compare only between sites with like neighbours, and to about 0.03 electron. In our tests an imbalance of under 0.2 electron followed the gradient poorly.", "At Mn, a coarser mesh of k-points may change the gradient by up to a quarter, or by 0.04 × 10²¹ V/m² where it is small.", "The remaining notes are on the crystal's structure and ground state.", "The crystal's structure is within 0.1 Å of space group P-31m.", "The starting and relaxed structures are both distorted forms of one more symmetric crystal, but about different axes of it. The given structure, and any values by direction, are those of one domain of that distortion. A mixture of domains, or warmth, could average the distortion out.", "The electrons with a U may settle in several states, and this is the lowest that a search found in this cell.", "The crystal comes out as a metal with its U, which suits insulators: a U favours moments, and an order of charges or orbitals that would open a gap can be missed."]}, "run_times": {"this_property": ["r²SCAN+U+rVV10 single point with electric field gradients (16 atoms, 300 k-points, spin-polarised): 3.6 min on 32 vCPUs (Intel Xeon).", "r²SCAN+U+rVV10 single point with electric field gradients (16 atoms, 144 k-points, spin-polarised): 5.1 min on 16 vCPUs (Intel Xeon).", "r²SCAN+U+rVV10 single point (16 atoms, 144 k-points, spin-polarised): 5.6 min on 16 vCPUs (Intel Xeon).", "Together these used 4.8 vCPU-hours."]}}